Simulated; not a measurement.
{"material": "amorphous SiO₂/largely crystalline HfO₂ with an oxide layer of B, at 3.6×10¹⁴ cations/cm²", "family": "thinner and thicker dipole layers between amorphous silica and largely crystalline hafnia", "design": {"dopant": "B", "codopant": null, "share": 50, "cations": 4}, "added_cations_1e14_per_cm2": {"B": 3.63}, "method": "Learned potentials made this structure. NEP89 quenched the two films, and PET-MAD relaxed them, and then, with every mass set to 25 u, melted the middle of the stack at 5000 K, held it at 3200 K for 4.5 ps, cooled it to 1400 K in 9 ps and then to 100 K, and relaxed it. r²SCAN at 500 eV (PAW, Γ point, dipole correction) then relaxed it for up to 12 steps, towards 0.12 eV/Å. Atoms tagged 0 stayed where the potentials put them, and those tagged 2 moved as one body. The undoped stacks' and crystalline oxides' values were calculated beforehand in the DFT code, with the same PAW files. A threshold shift is the vacuum step of a blank, which is the same stack with a layer of HfO₂, less this stack's. The blank's layer has as many cations as this one. What HSE06 adds to the blank is taken from a blank with eight. No cell was tested for whether bonds still join the silica to the hafnia.", "check_against_measurements": "At this dose the method failed its check. With La, Al and Y, mean shifts from the blank were 0.165 V off, where predicting no shift gives 0.166, though the three came out in the measured order. From the stack with no layer, which wasn't the check's zero, they were 0.05 V off. The measured values were interpolated or scaled from other doses, and the other elements and quantities are unchecked at this one. No measured shift was compared for B.", "limits": "There is no silicon channel, gate metal or fixed charge, and the layer was put at the interface by hand. The potentials have no explicit long-range electrostatics. PET-MAD's energies favour large dipoles more than r²SCAN's do, so it probably exaggerates differences between layers. The slab's free faces can set its gap. The melt's height is fixed by an assumed volume for each oxide, which the added thickness mostly repeats.", "note": "This is one small glass. Its step scatters from glass to glass by 0.6 to 1.2 V, depending on the layer, so only the mean of many is a prediction. A state's shares are as the DFT code divides it among the atoms, and another division would give other shares.", "zero_of_the_shifts": "The blank only adds HfO₂ to HfO₂, which should shift nothing, yet its vacuum step lies 0.21 ± 0.05 V from that of the stack with no layer, for an unknown cause. So the zero of these shifts is unsure by about that much, and those from the blank were mostly more negative than the measured ones. This layer's mean shift is negative from the blank and positive from the stack with no layer, so the calculation doesn't show which way it moves a threshold.", "threshold_shift_of_all_cells_V": {"mean": -0.098, "standard_error": 0.08, "cells": 127, "mean_from_the_stack_with_no_layer": 0.111}, "r2SCAN": {"vacuum_step_hafnia_less_silica_eV": -0.873, "slab_gap_eV": 4.322, "highest_filled_state_shares": {"O": 0.95, "Si": 0.0, "Hf": 0.05, "B": 0.0}, "lowest_empty_state_shares": {"O": 0.4, "Si": 0.0, "Hf": 0.57, "B": 0.03}, "threshold_shift_V": 0.359, "largest_force_left_eV_per_angstrom": 1.228, "dopants": {"B": {"effective_coordination_number": 2.91, "oxygen_bond_angstrom": 1.37, "share_of_its_oxygens_on_Si": 0.42, "share_of_its_oxygens_on_Hf": 0.75}}, "Si_O_Si_bridges": 44, "oxygens_on_one_Si": 8, "O_O_bonds": 0}, "structure_from_the_learned_potentials": {"cell_angstrom": [10.5, 10.5, 28.0], "elements": "O O O Si O O Si O O Si Si Si O O Si Si O Si O Si O Si Si Si O O Si O Si O O O Si Si O O Si O O Si O O Si O O O O O O O O O O Si O Si Si O O Si O O O O O O O O Si O O O O Hf Hf O O O O O O O O Hf Hf O O Hf O O O Hf O O O O Hf Hf O O O O Hf O Hf O O O Hf O Hf Hf O O O O O Hf Hf Hf O O O Hf Hf O O Hf O Hf O O O Hf O Hf O O O O Hf O Hf O O B B O B O O B O O", "tags": "0110111100111100010000100000110111010111101111010000110011100111100010102121122122212112121111111122221112222122121112211221221112222211211222111111111111", "positions_angstrom": [[9.99, 1.163, 5.614], [6.969, 1.61, 10.767], [3.915, 7.396, 13.355], [6.334, 0.602, 7.404], [10.061, 8.221, 9.572], [7.863, 5.119, 12.758], [8.294, 2.439, 11.057], [0.266, 9.332, 11.622], [8.33, 4.993, 8.107], [7.31, 4.896, 9.371], [0.331, 1.761, 9.511], [3.641, 7.637, 9.571], [8.114, 9.623, 10.887], [1.146, 2.86, 10.348], [10.016, 8.405, 7.995], [2.273, 7.023, 7.224], [2.165, 5.665, 6.326], [7.641, 6.427, 11.894], [5.89, 4.426, 8.691], [10.462, 2.546, 6.404], [2.137, 4.033, 8.396], [7.879, 7.685, 6.181], [4.012, 3.713, 12.148], [8.198, 4.75, 6.49], [9.816, 9.944, 7.494], [5.176, 10.099, 6.852], [4.969, 8.501, 7.074], [7.59, 0.715, 6.386], [5.258, 0.748, 12.664], [7.209, 6.188, 10.309], [8.616, 7.689, 7.619], [4.703, 2.289, 12.495], [1.492, 5.171, 12.529], [9.425, 8.658, 10.997], [2.608, 6.528, 8.75], [8.077, 3.835, 10.338], [9.007, 10.452, 6.169], [2.646, 4.078, 12.982], [3.649, 3.674, 10.559], [6.869, 0.037, 10.403], [2.373, 0.103, 12.051], [3.49, 7.952, 6.63], [4.869, 6.616, 12.293], [8.952, 7.395, 11.876], [9.49, 1.6, 10.398], [4.28, 10.491, 13.704], [8.546, 9.016, 5.418], [0.05, 4.6, 12.832], [6.987, 0.029, 8.769], [0.841, 7.789, 7.274], [8.214, 6.169, 5.647], [1.482, 3.083, 6.043], [4.282, 6.867, 10.808], [2.644, 10.426, 13.661], [6.249, 7.796, 6.336], [5.566, 3.624, 7.292], [2.172, 4.054, 10.0], [6.343, 7.238, 12.479], [1.16, 0.366, 9.624], [2.477, 4.132, 6.811], [10.492, 2.224, 7.986], [8.411, 2.455, 12.731], [5.503, 10.296, 11.311], [2.628, 8.8, 10.119], [4.968, 4.995, 12.472], [5.664, 2.043, 7.604], [4.088, 3.887, 6.664], [4.992, 8.235, 8.663], [1.607, 9.869, 10.835], [6.736, 4.058, 6.243], [1.674, 5.328, 10.903], [9.41, 3.754, 6.06], [3.714, 0.371, 20.569], [1.201, 2.139, 16.176], [2.302, 5.627, 21.054], [8.351, 10.233, 16.754], [2.62, 7.336, 16.886], [8.922, 2.129, 22.533], [8.924, 9.125, 22.534], [2.535, 5.642, 18.866], [1.187, 0.378, 20.768], [6.438, 3.879, 20.769], [0.865, 9.128, 22.58], [6.546, 5.634, 17.341], [10.218, 0.377, 22.161], [10.35, 5.583, 18.432], [1.674, 6.637, 13.292], [2.303, 9.127, 21.054], [5.593, 7.431, 16.929], [8.923, 5.629, 22.536], [0.198, 0.237, 16.455], [9.208, 3.762, 18.489], [7.78, 2.303, 18.758], [5.784, 0.491, 16.952], [5.037, 5.631, 18.692], [6.693, 0.877, 13.44], [4.019, 7.418, 18.459], [6.689, 2.379, 17.062], [8.966, 7.372, 20.576], [3.673, 9.125, 22.527], [8.966, 0.373, 20.577], [0.864, 2.128, 22.582], [1.609, 9.199, 17.077], [5.008, 9.206, 18.643], [1.446, 5.65, 17.203], [6.439, 0.38, 20.768], [3.713, 3.875, 20.57], [1.185, 3.877, 20.766], [4.966, 7.377, 22.155], [7.792, 5.762, 18.94], [7.554, 9.129, 21.061], [2.301, 2.129, 21.053], [7.682, 8.745, 18.913], [6.112, 2.128, 22.582], [2.431, 3.923, 16.8], [5.418, 3.992, 16.803], [0.129, 2.682, 17.835], [4.966, 0.377, 22.154], [10.218, 3.877, 22.16], [9.094, 4.169, 14.058], [2.721, 2.15, 18.934], [1.188, 7.377, 20.768], [6.439, 7.379, 20.77], [3.857, 3.82, 18.4], [4.966, 3.877, 22.155], [6.113, 5.627, 22.582], [7.979, 4.138, 16.92], [6.629, 9.196, 17.317], [9.088, 5.924, 14.984], [7.553, 2.129, 21.06], [3.671, 2.126, 22.524], [3.673, 5.629, 22.525], [0.866, 5.626, 22.58], [10.218, 7.377, 22.16], [0.041, 3.294, 15.209], [9.22, 7.38, 18.551], [3.715, 7.373, 20.569], [5.18, 2.278, 18.546], [2.414, 8.974, 18.878], [8.963, 3.876, 20.577], [7.553, 5.628, 21.062], [6.112, 9.13, 22.582], [4.085, 0.576, 18.466], [10.183, 9.17, 18.012], [2.201, 8.86, 14.143], [7.503, 1.918, 13.727], [9.632, 10.129, 17.09], [2.806, 0.255, 16.958], [9.296, 6.775, 15.95], [7.594, 2.561, 14.907], [1.938, 1.046, 14.552], [2.589, 7.618, 13.589], [8.188, 7.215, 16.734], [0.048, 7.148, 16.433]]}, "structure_after_r2SCAN": {"cell_angstrom": [10.5, 10.5, 28.0], "elements": "O O O Si O O Si O O Si Si Si O O Si Si O Si O Si O Si Si Si O O Si O Si O O O Si Si O O Si O O Si O O Si O O O O O O O O O O Si O Si Si O O Si O O O O O O O O Si O O O O Hf Hf O O O O O O O O Hf Hf O O Hf O O O Hf O O O O Hf Hf O O O O Hf O Hf O O O Hf O Hf Hf O O O O O Hf Hf Hf O O O Hf Hf O O Hf O Hf O O O Hf O Hf O O O O Hf O Hf O O B B O B O O B O O", "tags": "0110111100111100010000100000110111010111101111010000110011100111100010102121122122212112121111111122221112222122121112211221221112222211211222111111111111", "positions_angstrom": [[9.99, 1.163, 5.614], [6.988, 1.592, 10.704], [3.91, 7.407, 13.253], [6.334, 0.602, 7.404], [10.054, 8.192, 9.57], [7.96, 5.135, 12.961], [8.341, 2.392, 10.933], [0.278, 9.342, 11.586], [8.33, 4.993, 8.107], [7.31, 4.896, 9.371], [0.38, 1.706, 9.466], [3.66, 7.608, 9.554], [8.117, 9.596, 10.887], [1.213, 2.772, 10.323], [10.016, 8.405, 7.995], [2.273, 7.023, 7.224], [2.165, 5.665, 6.326], [7.701, 6.374, 11.99], [5.89, 4.426, 8.691], [10.462, 2.546, 6.404], [2.137, 4.033, 8.396], [7.879, 7.685, 6.181], [4.085, 3.7, 12.117], [8.198, 4.75, 6.49], [9.816, 9.944, 7.494], [5.176, 10.099, 6.852], [4.969, 8.501, 7.074], [7.59, 0.715, 6.386], [5.289, 0.731, 12.584], [7.241, 6.117, 10.408], [8.616, 7.689, 7.619], [4.809, 2.295, 12.467], [1.522, 5.074, 12.504], [9.433, 8.64, 10.998], [2.608, 6.528, 8.75], [8.11, 3.814, 10.295], [9.007, 10.452, 6.169], [2.748, 4.074, 12.968], [3.694, 3.625, 10.535], [6.878, 0.01, 10.382], [2.437, 0.092, 11.912], [3.49, 7.952, 6.63], [4.913, 6.607, 12.252], [8.987, 7.382, 11.904], [9.508, 1.523, 10.282], [4.281, 10.507, 13.613], [8.546, 9.016, 5.418], [0.153, 4.306, 12.712], [6.987, 0.029, 8.769], [0.841, 7.789, 7.274], [8.214, 6.169, 5.647], [1.482, 3.083, 6.043], [4.36, 6.84, 10.758], [2.64, 10.496, 13.526], [6.249, 7.796, 6.336], [5.566, 3.624, 7.292], [2.209, 3.996, 9.992], [6.387, 7.201, 12.537], [1.186, 0.3, 9.528], [2.477, 4.132, 6.811], [10.492, 2.224, 7.986], [8.539, 2.378, 12.572], [5.491, 10.276, 11.236], [2.627, 8.739, 10.096], [5.044, 4.986, 12.418], [5.664, 2.043, 7.604], [4.088, 3.887, 6.664], [4.992, 8.235, 8.663], [1.621, 9.832, 10.762], [6.736, 4.058, 6.243], [1.725, 5.277, 10.887], [9.41, 3.754, 6.06], [3.777, 0.254, 19.872], [1.469, 2.017, 16.174], [2.365, 5.511, 20.357], [8.394, 10.29, 16.377], [2.742, 7.148, 16.16], [8.986, 2.013, 21.836], [8.988, 9.008, 21.838], [2.599, 5.529, 18.135], [1.25, 0.262, 20.071], [6.501, 3.763, 20.072], [0.928, 9.012, 21.883], [6.708, 5.536, 16.646], [10.282, 0.261, 21.464], [10.469, 5.502, 17.657], [1.701, 6.556, 13.293], [2.366, 9.011, 20.357], [5.724, 7.292, 16.229], [8.987, 5.513, 21.839], [0.242, 0.187, 16.018], [9.384, 3.7, 17.819], [7.87, 2.312, 18.133], [5.808, 0.358, 16.34], [5.168, 5.526, 18.006], [6.787, 0.772, 13.251], [4.084, 7.253, 17.746], [6.786, 2.142, 16.55], [9.029, 7.256, 19.879], [3.736, 9.009, 21.83], [9.03, 0.257, 19.88], [0.927, 2.012, 21.884], [1.593, 9.042, 16.443], [5.098, 9.04, 17.964], [1.537, 5.466, 16.386], [6.502, 0.264, 20.071], [3.776, 3.758, 19.874], [1.248, 3.761, 20.069], [5.029, 7.261, 21.458], [7.902, 5.649, 18.25], [7.617, 9.012, 20.364], [2.364, 2.012, 20.356], [7.726, 8.561, 18.241], [6.175, 2.011, 21.885], [2.756, 3.816, 16.209], [5.646, 3.816, 16.23], [0.184, 2.321, 17.686], [5.029, 0.26, 21.457], [10.282, 3.761, 21.463], [9.281, 4.015, 14.128], [2.743, 2.009, 18.089], [1.251, 7.26, 20.07], [6.502, 7.263, 20.073], [4.066, 3.743, 17.752], [5.029, 3.761, 21.458], [6.176, 5.511, 21.886], [8.243, 4.186, 16.141], [6.701, 9.062, 16.662], [9.903, 5.883, 14.625], [7.616, 2.012, 20.363], [3.734, 2.009, 21.827], [3.736, 5.512, 21.828], [0.929, 5.51, 21.883], [10.281, 7.26, 21.463], [0.337, 3.592, 15.446], [9.342, 7.332, 17.906], [3.778, 7.257, 19.872], [5.247, 2.101, 18.013], [2.506, 8.809, 18.196], [9.026, 3.76, 19.88], [7.616, 5.512, 20.365], [6.176, 9.014, 21.885], [4.175, 0.4, 17.805], [10.221, 9.212, 17.651], [2.186, 8.884, 14.029], [7.701, 1.731, 13.507], [9.687, 10.155, 16.728], [2.88, 0.105, 16.319], [9.607, 6.848, 15.417], [7.926, 2.235, 14.73], [1.885, 1.185, 14.248], [2.593, 7.591, 13.521], [8.367, 7.137, 16.01], [0.209, 7.438, 16.032]]}, "run_times": ["melt and quench of 2 cells with the learned potential PET-MAD, 64 runs (154 atoms): 2,157 to 5,452 s each on 4 vCPUs (AMD EPYC, Intel Xeon).", "r²SCAN relaxation, 128 runs (154 atoms): 102 to 802 s each on 16 vCPUs (AMD EPYC, Intel Xeon).", "HSE06 single point, 4 runs (154 atoms): 323 to 417 s each on 16 vCPUs (AMD EPYC)."]}